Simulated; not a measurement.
{"formula": "KRuF6", "space_group": "R-3m", "property": "Mössbauer parameters", "of": {"nucleus": "99Ru"}, "method": {"name": "r²SCAN", "program": "dft", "known_error": "In our tests its isomer shifts missed 11 measured ones by 0.06 mm/s on average, of a range of 1.9."}, "notes": ["The parameters are for atoms at rest. Velocities are for the γ ray of 89.4 keV. The coupling is eQVzz, for the excited level's tabulated quadrupole moment Q of +231 mb (Stone, IAEA, INDC(NDS)-0833, 2021).", "The hyperfine field rests on the calculated magnetic order, leaves out its orbital and dipolar parts, which can be as large, and isn't given as a value. In our tests on two oxides, with parallel spins, it was 0.9 and 2.9 times the measured one.", "The isomer shift is against Ru metal, from the density at the nucleus by a straight line that is fitted to the measured shifts of 11 sites. Four of those are complex ions, which we calculated in salts of our own choice. We haven't compared this nucleus's calculated couplings with measured ones.", "The gradients are those of the magnetic state, whose order, uneven filling of the orbitals or slight distortion can give a site a gradient or an asymmetry that the structure's symmetry forbids.", "The gradient at Ru depends on how its open d shell is filled, which spin–orbit coupling, left out here, can change. In our tests on four salts of Fe with nearly degenerate d orbitals, the splittings were mostly 1.6 to 3 times too large.", "The remaining notes are on the crystal's structure and ground state.", "r²SCAN can choose the wrong magnetic order, or give one to a crystal that really has none."], "caution": "The crystal's structure or ground state is in some doubt; see the notes after the results.", "structure": {"cell": {"a": 7.518, "c": 7.301}, "sites": [["K", "3a", 0, 0, 0], ["Ru", "3b", 0, 0, 0.5], ["F", "18h", 0.1156, 0.8844, 0.6515]], "relaxed_in": "r²SCAN", "starting_structure": "a calculated one from the Alexandria database"}, "values": {"sites": {"Ru": {"isomer_shift_mm_per_s": 0.09, "quadrupole_coupling_mm_per_s": -0.05, "Vzz_1e21_V_per_m2": -0.66, "asymmetry": 0.01, "Vzz_axis": "along c", "contact_hyperfine_field_T": null}}}, "ground_state": {"method": "r²SCAN", "program": "dft", "energy_above_hull_meV_per_atom": 0, "magnetic_order": "antiferromagnetic"}, "notes_on_the_results": {"notes": ["At Ru the calculation gives a contact hyperfine field of size 56.9 T.", "By Löwdin's projections, Ru's d orbitals hold 5.57 electrons, and dxy + dx²−y² − (dxz + dyz)/2 − dz² is +0.02, with z along the axis of Vzz. These counts move charge from anions to cations, so they compare only between sites with like neighbours, and to about 0.03 electron. A positive imbalance makes Vzz more positive, but uneven p orbitals, which aren't counted, often outweigh it.", "The remaining notes are on the crystal's structure and ground state.", "The crystal's relaxation began in space group C2/m with 8 atoms in the primitive cell, and ended within 0.03 Å of the higher symmetry of space group R-3m.", "Without a U, the gap in r²SCAN of a compound with moments on an open d shell can be several times too narrow.", "The ground state leaves out spin–orbit coupling, which is strong on Ru, and can change or remove the moments, and with them the order and any gap."]}, "run_times": {"this_property": ["r²SCAN single point with electric field gradients (16 atoms, 180 k-points, spin-polarised): 14 s on 16 vCPUs (Intel Xeon).", "r²SCAN single point (16 atoms, 180 k-points, spin-polarised): 20 s on 16 vCPUs (Intel Xeon).", "Together these used 9.1 vCPU-minutes."]}}